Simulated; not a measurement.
{"what": "The passage of one K atom through monolayer 1T-HfSe₂ with one Se vacancy in the upper face.", "series": ["Metals through monolayer 1T-HfSe₂ with one Se vacancy in the upper face (the metal changes)", "K through openings in monolayer 1T-HfSe₂ (the opening changes)", "K through sheets with one chalcogen vacancy in the upper face (the sheet changes)"], "method": "Plane-wave PAW DFT in our DFT code, with a smooth cutoff about 450 eV, Gaussian smearing of 0.01 eV, a dipole correction and a search for lower electronic states at each minimum and top. Structures, and every value that names no other method, are from r²SCAN+rVV10 on Γ alone, at its own lattice constant. The values of HSE06+rVV10, rev-vdW-DF2, RPBE are single points at those structures, and not their own minima or saddles. HSE06's rVV10 has our DFT code's own fitted damping. RPBE has no dispersion. Each value under energies includes the change that r²SCAN+rVV10 gave on a Γ-centred 3×3 k-mesh. The periodic cell is neutral, with one guest, and the sheet free-standing, with no substrate, metal film or field. Energies are static, with no zero-point or thermal terms, and with collinear spin and no spin–orbit coupling.", "search": "The learned potential PET-MAD-S 1.6 proposed the structures: it dropped the atom on up to ten spots of each face (or of one, where they're alike) and put it at 16 random places in the sheet, all within 2.8 Å of the defect's middle, and relaxed 15 ways through, of which 1 had its minima relaxed in DFT. The minima and tops given here were then relaxed in r²SCAN+rVV10, with every atom free and the cell fixed, the tops by a climbing elastic band. The atom was also dropped into the widest channel in r²SCAN+rVV10 itself. The path is the lowest over all those hops, which may be joined through copies by symmetry. Hops that looked far lower than the highest weren't climbed. No path was tried on which the atom stays behind in place of one of the sheet's, so a lower route may exist. The landings and the path were chosen on the coarser k-mesh. In choosing the deepest minimum, one more within 0.15 eV of the lowest was also compared on the finer one.", "lab_check": "The barriers are unchecked, as we found no measured one for a metal's passage through a known opening. Against related measurements, mostly on supported sheets or bulk crystals, r²SCAN+rVV10 missed two of our marks. Taking a top under the free atom's energy plus 0.3 eV as passable, it gave 4 of 5 reported outcomes (3 of them inferred with DFT's help), but not the only one that was blocked, Au at bilayer silica. For K on graphene it gave a binding 46% (0.46 eV) stronger, and a height just over 7% lower, than those on graphite, against marks of 25% and 7%. It met our marks on 6 bond lengths in graphene's holes (1.2% off on average; 4 are EXAFS fits of N-doped carbon powders) and on adatoms' sites and magnetism (5 of 6 right, but not Co's site).", "known_errors": "The search can miss a lower path or minimum. A second one, with other random starts and twice the effort, moved 5 of 58 random cases' barriers by over 0.1 eV: one down by 0.4 eV (53%), and four up by 8 to 14%. Another learned potential led DFT to a barrier over 0.1 eV lower in 2 of 27 (by 4 to 5%), and to such a deeper minimum in 1 of 28 (by 7% of its binding). Cells about twice as large moved 10 barriers by 0.05 eV on average (1.5% of their mean, but 45% of the smallest), and their binding energies by up to 7%, though the cases that depend most on the k-mesh weren't among them. In 4 cases VASP, on the same structures, differed by up to 0.02 eV in the barrier (at most 8%) and up to 0.13 eV in the binding energy (29% of that one).", "definitions": "A minimum counts if the guest has pulled none of the sheet's atoms from its place and lies within 3.6 Å of the defect's axis, or else only where no other was found. A landing is the lowest such one that an atom dropped from that side relaxed into, which can lie within the sheet, or at which the proposed paths stopped at over 2.1 Å from the middle on that side, if the way from there has the same top. A barrier is the path's top over that landing, so it leaves out the energy to get away again afterwards. The binding energy is the free atom's and the empty sheet's, less that of the deepest minimum that counts, which needn't lie on the path. A height is over the sheet's middle plane, as that lies about the atom. The solid metal is bcc K.", "doubts": ["Some of these results are doubtful; see the notes after them."], "empty_sheet": {"cell": "Hf16Se31", "unstrained_lattice_constant_A": 3.755, "faces_are_alike": false, "widest_straight_channel_radius_to_the_nuclei_A": 2.09, "cell_moment_muB": {"r²SCAN+rVV10": 0.0, "HSE06+rVV10": 0.0, "rev-vdW-DF2": 0.0, "RPBE": 0.0}, "highest_filled_and_lowest_empty_level_from_the_upper_vacuum_eV": {"r²SCAN+rVV10": [-4.99, -4.84], "HSE06+rVV10": [-5.04, -4.71]}, "about": "This is the lowest form that was found from starts near the plain cut. One whose atoms have hopped to other sites could be lower.", "largest_move_as_the_opening_relaxed_A": 0.43}, "free_atom_moment_muB": {"r²SCAN+rVV10": 1.0, "HSE06+rVV10": 1.0, "rev-vdW-DF2": 1.0, "RPBE": 1.0}, "energies": {"barrier_from_above_eV": {"r²SCAN+rVV10": 5.08, "HSE06+rVV10": 5.06, "rev-vdW-DF2": 4.48, "RPBE": 4.63}, "barrier_from_below_eV": {"r²SCAN+rVV10": 5.05, "HSE06+rVV10": 4.99, "rev-vdW-DF2": 4.55, "RPBE": 4.63}, "binding_energy_eV": {"r²SCAN+rVV10": 2.44, "HSE06+rVV10": 2.37, "rev-vdW-DF2": 2.19, "RPBE": 1.95}, "top_over_the_free_atom_eV": {"r²SCAN+rVV10": 2.63, "HSE06+rVV10": 2.69, "rev-vdW-DF2": 2.29, "RPBE": 2.68}, "deepest_minimum_over_the_solid_metal_eV": {"r²SCAN+rVV10": -1.52}, "top_over_the_solid_metal_eV": {"r²SCAN+rVV10": 3.56}, "deepest_minimum_over_an_adatom_on_the_perfect_sheet_eV": {"r²SCAN+rVV10": 0.22, "HSE06+rVV10": 0.19, "rev-vdW-DF2": 0.31, "RPBE": 0.24}, "top_over_an_adatom_on_the_perfect_sheet_eV": {"r²SCAN+rVV10": 5.3, "HSE06+rVV10": 5.25, "rev-vdW-DF2": 4.79, "RPBE": 4.87}}, "agreement": {"barrier_from_above": "The 4 functionals span 0.60 eV (12% of r²SCAN+rVV10's value), and agree on the sign.", "binding_energy": "The 4 functionals span 0.49 eV (20% of r²SCAN+rVV10's value), and agree on the sign.", "top_over_the_free_atom": "The 4 functionals span 0.40 eV (15% of r²SCAN+rVV10's value), and agree on the sign."}, "rates": {"about": "log₁₀ of the passages a second of an atom at the upper landing, by Arrhenius's law with an assumed, and not calculated, attempt frequency of 10¹³ per second. It leaves out getting away on the far side, and the atom's leaving by easier ways.", "at_100_C": {"r²SCAN+rVV10": -55.6, "HSE06+rVV10": -55.3, "rev-vdW-DF2": -47.5, "RPBE": -49.5, "spread_in_decades": 8.1}, "at_400_C": {"r²SCAN+rVV10": -25.0, "HSE06+rVV10": -24.9, "rev-vdW-DF2": -20.5, "RPBE": -21.7, "spread_in_decades": 4.5}}, "landing_from_above": {"height_A": 3.11, "nearest_neighbours_A": {"Se": [3.83, 3.84, 3.87, 3.88, 3.92, 3.93], "Hf": [4.04, 4.05, 4.08]}, "guest_hirshfeld_moment_muB": 0.09, "guest_bader_charge_e": 0.87, "largest_move_of_a_sheet_atom_A": 0.18, "cell_moment_muB": {"r²SCAN+rVV10": 1.0, "HSE06+rVV10": 1.0, "rev-vdW-DF2": 1.0, "RPBE": 1.0}, "highest_filled_and_lowest_empty_level_from_the_upper_vacuum_eV": {"r²SCAN+rVV10": [-4.21, -4.13], "HSE06+rVV10": [-4.27, -4.02]}}, "landing_from_below": {"height_A": -3.81, "nearest_neighbours_A": {"Se": [3.19, 3.19, 3.19]}, "guest_hirshfeld_moment_muB": 0.0, "guest_bader_charge_e": 0.89, "largest_move_of_a_sheet_atom_A": 0.06, "cell_moment_muB": {"r²SCAN+rVV10": 1.0, "HSE06+rVV10": 1.0, "rev-vdW-DF2": 1.0, "RPBE": 1.0}, "highest_filled_and_lowest_empty_level_from_the_upper_vacuum_eV": {"r²SCAN+rVV10": [-4.95, -4.87], "HSE06+rVV10": [-4.99, -4.75]}}, "top_of_the_path": {"height_A": 0.16, "nearest_neighbours_A": {"Se": [2.91, 2.94, 3.06, 3.07, 3.32], "Hf": [2.92, 3.15, 3.35, 3.89]}, "guest_hirshfeld_moment_muB": 0.01, "guest_bader_charge_e": 0.72, "sheet_bonds_opened": ["Hf–Se from 2.64 to 5.63 Å", "Hf–Se from 2.68 to 4.74 Å"], "largest_move_of_a_sheet_atom_A": 1.93, "cell_moment_muB": {"r²SCAN+rVV10": 1.0, "HSE06+rVV10": 1.0, "rev-vdW-DF2": 1.0, "RPBE": 1.0}, "about_the_moments": "On the finer k-mesh r²SCAN+rVV10 gives the cell 0.34 μB, so these moments, and the splitting of any levels, come partly from the coarser one.", "highest_filled_and_lowest_empty_level_from_the_upper_vacuum_eV": {"r²SCAN+rVV10": [-4.95, -4.76], "HSE06+rVV10": [-5.01, -4.64]}, "energy_of_bending_the_sheet_alone_eV": 3.66}, "lower_minimum_away_from_the_opening": {"under_the_deepest_that_counts_eV": 0.16, "height_A": 3.96, "from_the_axis_A": 4.34, "nearest_neighbours_A": {"Se": [3.14, 3.19, 3.19]}}, "path": {"about": "From above to below, in r²SCAN+rVV10, without the finer mesh. Energies count from the landing from above, and the images' include the smearing's entropy.", "steps": [{"minimum_eV": 0.0, "height_A": 3.11, "nearest_neighbours_A": {"Se": [3.83, 3.84, 3.87, 3.88, 3.92, 3.93], "Hf": [4.04, 4.05, 4.08]}}, {"hop": "climbed", "top_eV": 4.62, "images_height_A": [3.11, 2.96, 2.13, 0.16, -1.49, -3.59, -3.98, -3.91, -3.81], "images_eV": [0.0, 1.2, 2.78, 4.62, 4.07, 2.28, 0.76, -0.01, -0.1], "images_cell_moment_muB": [1.0, 1.0, 1.0, 1.0, 1.0, 1.0, 1.0, 1.0, 1.0]}, {"minimum_eV": -0.1, "height_A": -3.81, "nearest_neighbours_A": {"Se": [3.19, 3.19, 3.19]}}], "crosses_this_far_from_the_axis_A": 2.1}, "structures": {"about": "Cartesian positions in Å, from r²SCAN+rVV10, of the guest and of 24 of the sheet's atoms about its way.", "cell": [[15.019, 0.0, 0.0], [-7.51, 13.007, 0.0], [0.0, 0.0, 17.0]], "empty": ["Hf -2.17 1.26 -0.26", "Se -1.81 -1.05 -1.49", "Se -1.87 3.17 1.50", "Se -3.93 2.27 -1.70", "Hf 1.92 -5.48 0.06", "Hf 0.00 -2.51 -0.26", "Se 1.81 -3.20 1.50", "Se 0.00 -4.53 -1.70", "Hf 2.18 1.26 -0.26", "Se 3.68 0.04 1.50", "Se 1.81 -1.05 -1.49", "Hf 0.00 4.35 0.00", "Se 1.87 3.17 1.50", "Se 0.00 2.10 -1.49", "Hf 3.77 -2.18 0.00", "Se 5.61 -3.24 1.57", "Se 3.75 -4.35 -1.53", "Hf 5.71 1.07 0.06", "Se 5.64 -1.08 -1.53", "Hf 3.78 4.41 0.06", "Se 3.93 2.27 -1.70", "Se -3.68 0.04 1.50", "Hf -3.77 -2.18 0.00", "Se -1.81 -3.20 1.50"], "landing_from_above": ["K 0.05 -0.02 2.94", "Hf -2.06 1.19 -0.34", "Se -1.88 -1.08 -1.66", "Se -1.81 3.10 1.48", "Se -3.92 2.26 -1.64", "Hf 1.90 -5.46 0.10", "Hf -0.01 -2.38 -0.35", "Se 1.78 -3.12 1.47", "Se 0.00 -4.53 -1.64", "Hf 2.06 1.20 -0.35", "Se 3.59 0.02 1.47", "Se 1.88 -1.08 -1.66", "Hf 0.00 4.36 -0.04", "Se 1.81 3.10 1.49", "Se 0.00 2.17 -1.66", "Hf 3.79 -2.19 -0.05", "Se 5.60 -3.23 1.58", "Se 3.73 -4.38 -1.52", "Hf 5.68 1.08 0.10", "Se 5.66 -1.04 -1.53", "Hf 3.78 4.38 0.09", "Se 3.92 2.27 -1.64", "Se -3.59 0.02 1.48", "Hf -3.78 -2.18 -0.04", "Se -1.78 -3.12 1.49"], "landing_from_below": ["K 0.01 0.00 -3.87", "Hf -2.20 1.26 -0.22", "Se -1.83 -1.06 -1.48", "Se -1.87 3.18 1.50", "Se -3.92 2.26 -1.70", "Hf 1.93 -5.49 0.06", "Hf -0.01 -2.53 -0.21", "Se 1.82 -3.20 1.50", "Se 0.00 -4.52 -1.69", "Hf 2.19 1.27 -0.21", "Se 3.68 0.02 1.51", "Se 1.82 -1.05 -1.48", "Hf 0.00 4.40 0.01", "Se 1.86 3.18 1.52", "Se 0.00 2.11 -1.48", "Hf 3.82 -2.21 0.01", "Se 5.63 -3.25 1.59", "Se 3.75 -4.34 -1.55", "Hf 5.72 1.08 0.06", "Se 5.64 -1.07 -1.54", "Hf 3.80 4.42 0.06", "Se 3.92 2.26 -1.69", "Se -3.69 0.03 1.51", "Hf -3.81 -2.20 0.01", "Se -1.83 -3.20 1.52"], "top_of_the_path": ["K 2.07 -0.42 0.15", "Hf -2.16 1.19 0.08", "Se -1.77 -0.81 -1.62", "Se -2.09 3.28 1.81", "Se -3.82 2.15 -1.53", "Hf 1.83 -5.76 -0.44", "Hf 0.01 -2.73 -1.13", "Se 1.86 -3.32 0.66", "Se -0.13 -4.93 -2.25", "Hf 2.54 2.18 1.39", "Se 3.99 0.37 2.41", "Se 1.90 -1.73 -2.61", "Hf -0.02 4.53 0.62", "Se 1.92 4.29 2.53", "Se 0.38 1.94 -0.07", "Hf 3.73 -2.77 -1.13", "Se 5.29 -3.25 1.07", "Se 3.89 -5.00 -2.20", "Hf 5.62 1.11 0.48", "Se 5.47 -0.83 -1.45", "Hf 3.81 4.68 0.37", "Se 3.70 2.26 -0.93", "Se -3.71 -0.11 1.58", "Hf -3.74 -2.18 -0.21", "Se -1.55 -3.16 0.99"]}, "notes_on_the_results": {"doubts": ["The finer k-mesh moved r²SCAN+rVV10's barrier from 4.62 to 5.08 eV, so it probably depends on the cell's size too. On that mesh the guest leaves a band partly filled, which at this coverage costs an energy that a lone atom wouldn't pay."]}, "run_times": ["relaxation with r²SCAN+rVV10 in our DFT code (3 atoms): 8 s on 8 vCPUs (AMD EPYC).", "starting structures, relaxed by the learned potential PET-MAD-S 1.6 (47 atoms): 27 s on 4 vCPUs (AMD EPYC).", "r²SCAN+rVV10 relaxations in our DFT code, with searches for lower electronic states, 22 runs (47 to 48 atoms): 92 to 496 s each on 16 vCPUs (AMD EPYC, AMD EPYC 9755, Intel Xeon).", "a search for resting places and paths, by the learned potential PET-MAD-S 1.6 (48 atoms): 244 s on 8 vCPUs (AMD EPYC).", "r²SCAN+rVV10 climbing elastic band in our DFT code, with a search for lower electronic states at its top (48 atoms): 1,638 s on 16 vCPUs (Intel Xeon).", "single points in our DFT code, with searches for lower electronic states, by r²SCAN+rVV10, rev-vdW-DF2, RPBE, 6 runs (1 to 48 atoms): 61 to 3,265 s each on 16 vCPUs (AMD EPYC, AMD EPYC 9755).", "HSE06+rVV10 single point in our DFT code, started from r²SCAN+rVV10's, with searches for lower electronic states, 3 runs (48 atoms): 39 to 89 s each on one H100.", "single points in our DFT code, with searches for lower electronic states, by r²SCAN+rVV10 (47 atoms): 389 s on 16 vCPUs (Intel Xeon).", "HSE06+rVV10 single point in our DFT code, started from r²SCAN+rVV10's, with searches for lower electronic states, 2 runs (1 to 47 atoms): 13 to 49 s each on one H200.", "r²SCAN+rVV10 relaxation of the solid metal in our DFT code (1 atoms): 17 s on 8 vCPUs (AMD EPYC)."]}